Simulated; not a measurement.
{"formula": "Mg2Ir5SiB2", "space_group": "P4/mbm", "property": "surface energy and work function", "of": {"face": "(2 1 0)", "terminations": ["2 Ir, with 2 B at 0.11 Å beneath it as cut", "Mg, with Mg2Ir3Si at 0.73 Å beneath it as cut"]}, "method": {"name": "r²SCAN on a slab", "program": "dft", "known_error": "In our r²SCAN tests, work functions were 0.2 eV too low on average and up to 0.7 (37 faces of 16 crystals), and five elements' mean surface energies within 21% of measurement; compounds' are untested."}, "notes": ["The surface stress is rough: in our test on one face of a metal, it went from 0.8 to 1.9 N/m with the mesh and the thickness.", "The cut breaks 23.2 Mg–Ir (2.73 to 2.93 Å), 13.2 Ir–Ir (2.80 to 2.92 Å), 9.9 Ir–Si (2.52 Å), 9.9 Mg–B (2.63 to 2.85 Å) and 6.6 Ir–B (2.17 to 2.20 Å) bonds per nm², for the two new faces together.", "The slab's two sides differ, so its energy and stress are their means, and any pair of numbers is in the order of the terminations.", "The slab is bare and stoichiometric. A learned potential (PET-OMat) chose its cut and starting positions, from which r²SCAN relaxed it, with its middle held. A reconstruction may have been missed, and no other thickness was tried.", "The values leave out spin–orbit coupling."], "caution": "Some of these results are doubtful; see the notes after them.", "values": {"mean_surface_energy_J_per_m2": 2.34, "work_function_eV": [5.25, 4.32], "mean_tensile_surface_stress_averaged_over_directions_N_per_m": 1.3, "outer_atoms_move_out_from_slab_middle_A": [{"Ir": -0.23}, {"Mg": -0.13}]}, "structure": {"cell": {"a": 9.336, "c": 2.893}, "sites": [["Mg", "4g", 0.1749, 0.6749, 0], ["Ir", "2c", 0, 0.5, 0.5], ["Ir", "8j", 0.0723, 0.2092, 0.5], ["Si", "2a", 0, 0, 0], ["B", "4g", 0.3741, 0.8741, 0]], "relaxed_in": "r²SCAN", "starting_structure": "a measured one from the Crystallography Open Database", "slab": {"atoms": 60, "thickness_A": 12.5, "surface_cell": {"a": 2.89, "b": 20.88, "gamma": 90.0}}}, "ground_state": {"method": "r²SCAN", "program": "dft", "energy_above_hull_meV_per_atom": 0, "magnetic_order": "none"}, "notes_on_the_results": {"notes": ["The final run, on a finer mesh than the relaxation's, leaves forces of up to 0.18 eV/Å, so the moves are rough.", "Another cut of this face gives 2.36 J/m², as the mean of its two sides."]}, "run_times": {"this_property": ["The learned potential PET-OMat, first guess at the structure, which DFT may not use (20 atoms): 8 s on 4 vCPUs (AMD EPYC).", "The learned potential PET-OMat, screening and relaxations of candidate slabs, 3 runs (at most 112 atoms): from 61 s (1 face) to 2.5 min (9 faces) on 16 vCPUs, summing to 4.6 min.", "r²SCAN relaxation in a fixed cell, 3 runs (cell with vacuum): from 73 s (40 atoms, 52 k-points, 4 steps) to 3.4 min (60 atoms, 26 k-points, 11 steps) on 16 vCPUs (AMD EPYC), summing to 6.9 min.", "r²SCAN relaxation in a fixed cell (80 atoms, 21 k-points, cell with vacuum, 5 steps): 6 s on one H100 GPU.", "r²SCAN single point, 3 runs (cell with vacuum): from 82 s (40 atoms, 114 k-points) to 1.7 min (60 atoms, 57 k-points) on 16 vCPUs (AMD EPYC), summing to 4.6 min.", "r²SCAN single point, 3 runs: from 2.5 min (20 atoms, 912 k-points) to 9.0 min (40 atoms, 500 k-points) on 4 vCPUs, summing to 16 min.", "r²SCAN single point (20 atoms, 798 k-points): 67 s on 4 vCPUs (Intel Xeon 6975P-C).", "Together these used 5.5 vCPU-hours and 6 s of an H100.", "These runs were for 4 cuts of its faces together."]}}